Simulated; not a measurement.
{"formula": "YTiP2", "space_group": "R-3m", "property": "magnetic ground state among collinear orders", "method": {"name": "r²SCAN", "program": "dft", "known_error": "On metals with no moment on V to Ni or in an f shell in our tests, it told rightly whether a magnet has a net moment or is an antiferromagnet in 4 of 7, gave moments to 7 of 18 that have no magnetic order, and made weak magnets' moments several times too large. Its competing phases and elements may have used any of our builds. Put on one zero, their energies agreed within 0.13 meV per atom in nine of ten, but about one magnetic run in fifty ended in another state."}, "notes": ["The moments are spins alone, and a site's is that within a sphere whose radius is about 0.4 of its atom's shortest bond."], "caution": "Some of these results are doubtful; see the notes after them.", "structure": {"cell": {"a": 3.75, "c": 18.511}, "sites": [["Y", "3a", 0, 0, 0], ["Ti", "3b", 0, 0, 0.5], ["P", "6c", 0, 0, 0.2398]], "relaxed_in": "r²SCAN", "starting_structure": "a calculated one from the Alexandria database"}, "values": {"magnetic_order": "antiferromagnetic", "kind_of_order_is_decided_in_this_method": false, "net_moment_μB_per_formula_unit": 0.0, "site_moments_μB": {"Ti": [0.15, -0.15]}, "list_of_orders": [{"order": "the ground state's order (spins opposed in none of the Ti–Ti pairs at 6.49 Å and all at 6.54 Å)", "energy_meV_per_magnetic_atom": -1.5}, {"order": "no moments", "energy_meV_per_magnetic_atom": 0}]}, "ground_state": {"method": "r²SCAN", "program": "dft", "energy_above_hull_meV_per_atom": 108}, "notes_on_the_results": {"notes": ["By their coarse meshes of k-points, the list's energies can be several meV off.", "The magnetic order is undecided, since the lowest states are too close to rank with confidence. The values are for one of them. Spins are parallel out to 6.49 Å, and opposed in all of the Ti–Ti pairs at 6.54 Å and in none at 7.50 Å. The spins form alternating (001) layers, 6.2 Å apart. Only some starts reach its moments, and DFT often gives such a metal moments that the real one lacks, so this one's may not be real.", "This is the lowest state found from six collinear starts. The list's distances and energies, per Ti, are from rougher runs with fewer k-points, on the structure relaxed from parallel spins. With the full k-points, and relaxed only where that promised a gain, this state lies 0.6 meV per Ti below the state without moments. Relaxing this order promised next to no gain, so its structure is the one to which the parallel start relaxed."]}}